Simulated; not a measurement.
{"formula": "Ba3CaF8", "space_group": "I4/mmm", "property": "relaxed structure and formation energy", "method": {"name": "r²SCAN", "program": "dft", "known_error": "On oxides and halides in our tests, it missed measured formation enthalpies by 0.07 eV per atom and volumes by 1% on average. Its competing phases and elements may have used any of our builds. Put on one zero, their energies agreed within 0.13 meV per atom in nine of ten, but about one magnetic run in fifty ended in another state."}, "notes": ["A learned potential took the relaxation's first steps, and DFT finished it. No distortion of lower symmetry was looked for, except any that an order of spins or orbitals brings, so the crystal may be unstable against one.", "The hull is built from a list of measured and predicted phases of these elements, in the same method. Most of those were relaxed by a learned potential and then loosely by DFT, which in a few left the potential's cell as it was.", "A label such as Ba1 counts that element's sites, in the structure's order.", "The formation energy is relative to bcc Ba, fcc Ca and F₂ molecules.", "Our list of phases has no other structure of this formula, so none was compared.", "The gap of a halide in r²SCAN is typically 25 to 35% too narrow, by our tests."], "structure": {"cell": {"a": 6.019, "c": 11.979}, "sites": [["Ba", "2a", 0, 0, 0], ["Ba", "4d", 0, 0.5, 0.25], ["Ca", "2b", 0, 0, 0.5], ["F", "16m", 0.2343, 0.2343, 0.382]], "relaxed_in": "r²SCAN", "before_relaxation": {"source": "a calculated one from the Alexandria database", "space_group": "I4/mmm", "cell": {"a": 6.098, "c": 12.147}, "sites": [["Ba", "2a", 0, 0, 0], ["Ba", "4d", 0, 0.5, 0.25], ["Ca", "2b", 0, 0, 0.5], ["F", "16m", 0.2348, 0.2348, 0.3816]]}}, "values": {"formation_energy_eV_per_atom": -4.161, "energy_above_hull_meV_per_atom": 38, "cohesive_energy_eV_per_atom": 5.43, "band_gap_eV": 7.11, "gap_is_direct": false, "least_direct_gap_eV": 7.28, "density_g_per_cm3": 4.62, "volume_Å3_per_atom": 18.08, "magnetic_order": "none", "dimensions_of_bonding": 3, "is_polar": false, "nearest_neighbours_Å": {"Ca–F": 2.44, "Ba–F": 2.65}, "neighbours": {"Ba1": "8 F at 2.67 Å [BaF₈ cube]", "Ba2": "8 F at 2.65 Å [BaF₈ cube]", "Ca": "8 F at 2.44 Å [CaF₈ cube]", "F": "1 Ca at 2.44 Å and 3 Ba (2 at 2.65 and 1 at 2.67 Å)"}, "lowest_mixture_of_other_formulas": [{"formula": "BaF2", "space_group": "Fm-3m", "share_of_atoms": 0.75, "formation_energy_eV_per_atom": -4.183, "structure_is_from": "the Materials Project"}, {"formula": "CaF2", "space_group": "Fm-3m", "share_of_atoms": 0.25, "formation_energy_eV_per_atom": -4.245, "structure_is_from": "the Materials Project"}], "energy_above_that_mixture_meV_per_atom": 38}, "notes_on_the_results": {"notes": ["Through its 8 F, each Ba shares edges with 8 Ba and 4 Ca. Through its 8 F, Ca shares edges with 12 Ba.", "The relaxed crystal is itself among the listed phases, one from Alexandria.", "No moments survive from a start with parallel spins.", "The band gap is indirect, from a point near k = (0.45, 0, 0.06) to Γ. The least direct gap lies at the zone-boundary point k = (0, 0, 1). Here k is in the reciprocal axes of the conventional cell."]}, "run_times": {"relaxation_and_ground_state": ["The learned potential PET-MAD, first guess at the structure, which DFT may not use (12 atoms): 14 s on 4 vCPUs (AMD EPYC).", "r²SCAN single point, 2 runs (12 atoms): 10 s (75 k-points, spin-polarised) and 10 s (200 k-points) on 4 vCPUs (AMD EPYC).", "r²SCAN relaxation (12 atoms, 75 k-points, 4 steps): 10 s on 4 vCPUs (AMD EPYC).", "r²SCAN single point with band energies, 3 runs (12 atoms, 75 k-points): from 9 s (bands at 11 k-points) to 12 s (bands at 36 k-points) on 4 vCPUs (AMD EPYC), summing to 33 s.", "Together these used 5.1 vCPU-minutes."]}}